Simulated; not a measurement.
{"formula": "CdZnO2", "space_group": "P3m1", "property": "band gap", "method": {"name": "HSE06, without phonons or spin–orbit coupling, but for the values that name the coupling", "program": "dft", "known_error": "In our tests on 31 oxides and halides of Zn, Cd, Ga, In, Ge, Sn or Sb, HSE06's gap was nearly always narrower than the measured one, by 0.55 eV on average."}, "caution": "The crystal's structure or ground state is in some doubt; see the notes after the results.", "structure": {"cell": {"a": 3.309, "c": 5.416}, "sites": [["Cd", "1a", 0, 0, 0], ["Zn", "1b", "1/3", "2/3", 0.4605], ["O", "1b", "1/3", "2/3", 0.8081], ["O", "1c", "2/3", "1/3", 0.3138]], "relaxed_in": "r²SCAN", "starting_structure": "a calculated one from the Alexandria database"}, "values": {"band_gap_eV": 1.26, "gap_type": "indirect", "valence_top_at": "A", "conduction_bottom_at": "Γ", "least_direct_gap_eV": 1.54, "least_direct_gap_at": "Γ", "band_gap_with_spin_orbit_eV": 1.25}, "ground_state": {"method": "r²SCAN", "program": "dft", "energy_above_hull_meV_per_atom": 110, "band_gap_eV": 0.28, "magnetic_order": "none"}, "notes_on_the_results": {"notes": ["The gap with spin–orbit coupling is HSE06's, less the 0.01 eV that the coupling takes from the gap in r²SCAN on this structure.", "The remaining notes are on the crystal's structure and ground state.", "Another structure of this formula, one from Alexandria in space group Pna2_1, lies 69 meV per atom below the crystal."]}, "run_times": {"this_property": ["HSE06 single point with band energies (4 atoms, 320 k-points, bands at 1 k-point): 9 s on 16 vCPUs (Intel Xeon).", "r²SCAN+SOC single point with band energies (4 atoms, 320 k-points, with a search for the band edges over many further k-points): 19 s on 4 vCPUs (Intel Xeon).", "Together these used 3.7 vCPU-minutes.", "Of these, the runs added for a study of the band edges with spin–orbit coupling (methods run: r²SCAN+SOC) used 76 vCPU-seconds.", "A calculation may also rest on runs that weren't added for it."]}}